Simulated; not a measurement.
{"formula": "TiCoNi", "space_group": "P-3m1", "property": "orbital make-up of the electronic states", "method": {"name": "r²SCAN, with Löwdin's projections of the states", "program": "our DFT code", "known_error": "In our tests on 61 crystals, our DFT code and VASP agreed within 0.05 eV on a centre and 1 point on a share nine times in ten, but another choice of orbitals often changes a share by 10 to 60% of itself, and typically moves a centre by 0.1 eV, or by 0.3 for an early metal's d and 0.7 for a metal's p."}, "notes": ["Our DFT code projects the states on free atoms' orbitals, made orthogonal by Löwdin's method, and our own script averages over energy, so counts and shares are approximate.", "A shell's centre is the mean energy of the middle 80% of its filled states, over all its element's atoms, and its marks are the means around their 10% and 90% points. Its count includes its share of the bonds, so a formally empty shell has one too.", "Energies are from the Fermi level, and states are counted down to −12 eV, or −17 for Ti 3d. A shell may have gaps between its marks, so its centre is a mean and needn't be a level. Weight in a distant band can pull a mark far out, and the centre too.", "Densities of states are of both spins, and are converged to about 5%, except beside narrow peaks and in dips. Those at the Fermi level are averaged over about 0.1 eV, so beside a steep edge they take in its tail.", "The rest of the states lies in shells that aren't named, such as most elements' outer s, or in no orbital, as between the atoms. Most metals' empty p shells aren't projected on, so their neighbours' counts and shares take in part of that weight.", "The remaining notes are on the crystal's structure and ground state.", "r²SCAN puts the magnetic metals Cr, Fe and Co too low in energy beside many of their compounds, so one that has been made can seem unstable, most of all where that element is among its competing phases.", "r²SCAN can give a metal moments that are too large, or that the real one lacks, and can choose the wrong order."], "values": {"filled_shells": {"Ti 3d": {"electrons_per_atom": 3.0, "centre_eV": -2.46, "lower_mark_eV": -4.4, "upper_mark_eV": -0.4}, "Co 3d": {"electrons_per_atom": 7.8, "centre_eV": -2.48, "lower_mark_eV": -4.0, "upper_mark_eV": -1.0}, "Ni 3d": {"electrons_per_atom": 8.8, "centre_eV": -2.35, "lower_mark_eV": -3.8, "upper_mark_eV": -0.9}}, "states_at_the_fermi_level_per_eV_per_atom": 0.62, "mean_states_per_eV_per_atom_in_ranges_from_the_fermi_level": {"−1.5 to 0 eV": 1.08, "−0.3 to 0 eV": 0.75, "0 to 0.3 eV": 0.8, "0 to 1.5 eV": 0.9}, "shares_at_the_fermi_level_percent": {"Ti 3d": 36, "Ni 3d": 31, "Co 3d": 18, "the rest": 15}, "states_at_the_fermi_level_per_eV_per_atom_of_its_element": {"Ti 3d": 0.67, "Co 3d": 0.34, "Ni 3d": 0.58}}, "structure": {"cell": {"a": 4.127, "c": 4.971}, "sites": [["Ti", "2d", "1/3", "2/3", 0.2065], ["Co", "2d", "1/3", "2/3", 0.7004], ["Ni", "1a", 0, 0, 0], ["Ni", "1b", 0, 0, 0.5]], "relaxed_in": "r²SCAN", "starting_structure": "a calculated one from the Alexandria database"}, "ground_state": {"method": "r²SCAN", "program": "our DFT code", "energy_above_hull_meV_per_atom": 138, "magnetic_order": "ferromagnetic"}, "notes_on_the_results": {"notes": ["Within 1.5 eV of the Fermi level the density of states, per eV and atom and averaged over about 0.1 eV, is highest (2.30) at the lower end of that range. Within 1.5 eV of the Fermi level it is lowest (0.60) at +0.85 eV.", "The remaining notes are on the crystal's structure and ground state.", "The crystal's relaxation began in space group P6_3/mmc with 6 atoms in the primitive cell, and didn't keep that symmetry."]}, "run_times": {"this_property": ["Our DFT code, r²SCAN single point with density of states (12 atoms, 400 k-points, 2,268-point k-mesh for the density of states, spin-polarised): 2.5 min on 16 vCPUs (AMD EPYC)."]}}